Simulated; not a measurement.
{"material": "Im-3m W(110) on P-3m1 Sb₂Te(0001)", "family": "joints between two conductors", "design": {"substrate": "Sb2Te", "film": "W", "fit": 1}, "method": "One abrupt interface between two stoichiometric slabs in vacuum, at 0 K, with the film strained to the substrate. Indices are on the axes of each space group's standard setting. Each crystal was relaxed beforehand in r²SCAN+rVV10 in VASP. The learned potential PET-MAD ranked its faces and endings, and with D3 chose the arrangement, and but for magnetic metals and some other magnets set the film's thinning and inner displacements and each slab's far face, which DFT holds as they are. r²SCAN+rVV10 in our DFT code (PAW, 480 eV, dipole correction) relaxed up to 6 Å on each side of the interface, and the same atoms of each slab alone, for up to three pairs of endings. The values are those of the pair with the highest work of separation less the cost of its two cuts, which is the potential's less what the bare slabs gain in DFT.", "check_against_measurements": {"summary": "The works were compared with published values for 30 pairs. The 6 pairs of solid elements, whose values rest on estimated surface energies, were 0.27 J/m² off (root mean square), but the 24 of a metal on a carbide, nitride or boride, mostly measured as liquid drops and then raised by 28% (the median by which the solid metals' calculated surface energies exceed their liquids' measured surface tensions), were 1.3 J/m² too high on average, and their differences hardly beat predicting none (1.15 against 1.26 J/m²). The work functions of 41 faces, nearly all of elements, were 0.31 eV off, and 0.11 eV too low on average. Works between other compounds, and the distance, are unchecked. About a fifth of the library was added after this comparison: most of its magnets, ordered alloys and semimetals, every crystal of over 24 atoms, and those with Pr, Nd or a noble gas.", "properties": {"work of separation": {"bar": "missed, with an error in a change of 1.18 J/m², against a bar of 0.45 and 1.44 for predicting no change", "least_change_taken_as_resolved": "1.45 J/m²"}, "contact potential": {"bar": "missed, with an error in a change of 0.41 eV, against a bar of 0.30 and 0.82 for predicting no change", "least_change_taken_as_resolved": "0.45 eV"}}}, "warnings": ["Nothing tests how far the two crystals would react in time, or whether this interface could be grown. Other faces, endings or oxygen contents can give very different values."], "caution": "Some of these results are doubtful; see the notes after them.", "substrate": {"formula": "Sb2Te", "space_group": "P-3m1", "lattice_lengths_A": [4.316, 4.316, 17.768], "face": "(0001)", "cells_in_the_ending": 1, "outer_planes_before_relaxing": "Te, Sb at 1.7 Å", "on_the_relaxed_bare_face": "each element's outermost atom lies at a depth of 0.0 Å for Te and 1.7 Å for Sb", "bare_work_function_eV": 4.4}, "film": {"formula": "W", "space_group": "Im-3m", "lattice_lengths_A": [3.159, 3.159, 3.159], "face": "(110)", "cells_in_the_ending": 1, "outer_planes_before_relaxing": "W, W at 2.2 Å", "note": "The lattice lengths are the unstrained crystal's, and the bare levels the strained film's.", "bare_work_function_eV": 5.07}, "fit": "7 cells of W(110) on 3 of Sb₂Te(0001), with [1-10] along [11-20], in 48.4 Å² and 69 atoms; the film is strained by +1.4% and −3.4% in the plane and +1.0% along its normal", "values": {"work_of_separation_J_per_m2": 2.12, "shortest_distance_across_A": 2.65, "contact_potential_eV": 0.67}, "standard_errors": {"contact_potential_eV": 0.07}, "definitions": {"work_of_separation_J_per_m2": "The energy to part the interface into two relaxed slabs, with the film still strained.", "shortest_distance_across_A": "The shortest distance between an atom of the substrate and one of the film.", "contact_potential_eV": "The film's work function less the substrate's, on the bare faces that join.", "standard_errors": "Rough allowances for tied endings, a field in a slab, charge in r²SCAN's bands or a semimetal's gap on the k-mesh. They aren't statistical, and leave out the method's own error."}, "search": ["the learned potential PET-MAD, with D3's dispersion, relaxed 32 placings of 2 pairs of endings, and has a work of separation of 2.11 J/m² for this one", "Sb₂Te ends, before relaxing and in one cell of its face, in Te, Sb at 1.7 Å"], "other_endings": ["in the same DFT with Sb₂Te ending in Sb, Sb at 1.5 Å, which ranks 0.36 J/m² behind: contact potential +0.73 eV and work of separation 1.76 J/m², with a bare work function of 4.35 eV for Sb₂Te and W–Sb nearest across (its joined cell's furthest atom, of Sb, moved 0.47 Å)"], "bonding": "shortest distance across 2.65 Å (W–Te, the film's atom first); contacts within 1.17 times their covalent radii and 0.7 Å of both atoms' shortest: W–Te 24.8 per nm² at 2.65–3.03 Å", "structure": {"cell_A": [[4.316, 0.0, 0.0], [-2.158, 11.213, 0.0], [0.0, 0.0, 43.2]], "symbols": "Sb Sb Sb Sb Te Sb Te Sb Te Sb Sb Sb Sb Te Sb Te Sb Te Sb Sb Sb Sb Te Sb Te Sb Te W W W W W W W W W W W W W W W W W W W W W W W W W W W W W W W W W W W W W W W W W W", "substrate_atoms": 27, "positions_from_the_learned_potential_A": [[0.0, 0.0, 6.68], [0.01, 2.5, 8.2], [2.15, 1.24, 10.5], [0.0, 0.0, 12.01], [0.0, 2.49, 14.56], [2.16, 1.25, 16.26], [-0.0, 0.06, 18.44], [0.03, 4.44, 20.58], [0.04, 11.11, 23.18], [2.16, 3.74, 6.68], [2.16, 6.24, 8.2], [-0.0, 4.98, 10.5], [2.16, 3.74, 12.01], [2.16, 6.23, 14.56], [0.0, 4.98, 16.26], [2.15, 3.72, 18.11], [2.18, 6.37, 20.57], [2.21, 3.35, 23.22], [0.0, 7.48, 6.68], [0.01, 9.97, 8.2], [2.15, 8.72, 10.5], [0.0, 7.48, 12.01], [0.0, 9.97, 14.56], [2.16, 8.72, 16.26], [-0.0, 7.48, 18.09], [-0.01, 9.81, 19.77], [0.06, 7.61, 23.21], [2.2, 3.09, 36.52], [2.2, 4.69, 34.34], [2.2, 3.09, 32.1], [2.2, 4.69, 29.87], [2.2, 3.09, 27.62], [2.2, 4.73, 25.49], [0.04, 1.49, 36.52], [0.04, 3.09, 34.34], [0.04, 1.49, 32.1], [0.04, 3.08, 29.85], [0.04, 1.48, 27.52], [0.04, 3.13, 25.32], [0.04, 11.1, 36.52], [2.2, 1.49, 34.34], [0.04, 11.1, 32.1], [2.2, 1.48, 29.83], [0.04, 11.1, 27.56], [2.2, 1.53, 25.34], [2.2, 9.5, 36.52], [-2.12, 11.1, 34.34], [2.2, 9.5, 32.1], [-2.12, 11.1, 29.82], [2.2, 9.5, 27.52], [-2.11, 11.1, 25.24], [0.04, 7.89, 36.52], [0.04, 9.5, 34.34], [0.04, 7.9, 32.1], [0.04, 9.51, 29.82], [0.04, 7.89, 27.61], [0.04, 9.45, 25.32], [2.2, 6.29, 36.52], [2.2, 7.9, 34.34], [2.2, 6.29, 32.1], [2.2, 7.91, 29.85], [2.2, 6.32, 27.65], [2.2, 7.86, 25.31], [0.04, 4.69, 36.52], [0.04, 6.29, 34.34], [0.04, 4.69, 32.1], [0.04, 6.3, 29.87], [0.04, 4.66, 27.66], [0.04, 6.25, 25.49]], "relaxed_positions_A": [[0.0, 0.0, 6.68], [0.01, 2.5, 8.2], [2.15, 1.24, 10.5], [0.0, 0.0, 12.01], [0.0, 2.49, 14.56], [2.16, 1.25, 16.26], [-0.0, 0.1, 18.47], [0.05, 4.57, 20.74], [0.05, 11.13, 23.22], [2.16, 3.74, 6.68], [2.16, 6.24, 8.2], [-0.0, 4.98, 10.5], [2.16, 3.74, 12.01], [2.16, 6.23, 14.56], [0.0, 4.98, 16.26], [2.15, 3.65, 18.0], [2.21, 6.41, 20.74], [2.22, 3.36, 23.28], [0.0, 7.48, 6.68], [0.01, 9.97, 8.2], [2.15, 8.72, 10.5], [0.0, 7.48, 12.01], [0.0, 9.97, 14.56], [2.16, 8.72, 16.26], [0.01, 7.51, 18.1], [-0.01, 9.76, 19.75], [0.04, 7.66, 23.28], [2.2, 3.1, 36.6], [2.2, 4.7, 34.42], [2.2, 3.1, 32.18], [2.2, 4.7, 29.94], [2.2, 3.11, 27.68], [2.2, 4.74, 25.55], [0.04, 1.5, 36.6], [0.05, 3.1, 34.42], [0.05, 1.5, 32.18], [0.05, 3.09, 29.92], [0.05, 1.49, 27.6], [0.05, 3.13, 25.38], [0.04, 11.11, 36.6], [2.2, 1.5, 34.42], [0.05, 11.11, 32.18], [2.2, 1.49, 29.9], [0.05, 11.11, 27.63], [2.2, 1.52, 25.42], [2.2, 9.51, 36.6], [-2.11, 11.11, 34.42], [2.2, 9.51, 32.18], [-2.11, 11.11, 29.9], [2.2, 9.52, 27.6], [-2.11, 11.12, 25.3], [0.04, 7.91, 36.6], [0.05, 9.51, 34.42], [0.05, 7.91, 32.18], [0.05, 9.52, 29.9], [0.05, 7.9, 27.67], [0.05, 9.5, 25.41], [2.2, 6.3, 36.6], [2.2, 7.91, 34.42], [2.2, 6.31, 32.18], [2.2, 7.92, 29.92], [2.2, 6.34, 27.72], [2.2, 7.89, 25.38], [0.04, 4.7, 36.6], [0.05, 6.3, 34.42], [0.05, 4.7, 32.18], [0.05, 6.31, 29.94], [0.05, 4.67, 27.72], [0.05, 6.27, 25.55]], "largest_force_eV_per_A": 0.026}, "notes_on_the_results": {"warnings": ["Sb₂Te has few states at its Fermi level, which its faces, strain or doping can therefore move, and it's calculated without spin–orbit coupling. On this k-mesh its slab shows a gap of 0.14 eV, within which that level is unsure, and the standard errors allow half of it.", "The joined cell has rearranged, moving an atom of Te in Sb₂Te by 3.0 Å, and another search could end elsewhere.", "The crystals have begun to react or mix, and the values include that. These atoms have lost at least half of their shortest bonds to their own crystal, and are bonded to the other: 1 Te of Sb₂Te (from Sb to W)."]}, "run_times": ["structure search with the learned potential PET-MAD and D3 (69 atoms): 84 s on 16 vCPUs (AMD EPYC).", "r²SCAN+rVV10 relaxation of a slab in our DFT code, 5 runs (27 to 69 atoms): 15 to 132 s each on 16 vCPUs (AMD EPYC).", "r²SCAN+rVV10 single point of a slab in our DFT code, 2 runs (69 atoms): 142 to 208 s each on 60 vCPUs (AMD EPYC, Intel Xeon).", "r²SCAN+rVV10 single point of a slab in our DFT code, 3 runs (27 to 42 atoms): 76 to 131 s each on 16 vCPUs (AMD EPYC)."]}